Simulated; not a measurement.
{"formula": "SrCu2(BO3)2", "space_group": "I4/mcm", "property": "shifts of the vibrations at Γ with pressure", "method": {"name": "harmonic modes at Γ, from force constants by displacements in r²SCAN, in cells with 2% less and more volume, with the shape and atoms relaxed, in the same magnetic order", "program": "The DFT code, with our own scripts for the modes and their slopes", "known_error": "We haven't tested a magnet's slopes against measurement, but in 14 insulators without moments, half of 62 measured slopes, all under 10 cm⁻¹ per GPa, were met within 0.4."}, "notes": ["A Grüneisen parameter is −d ln ν/d ln V, and a slope is that times the frequency over the bulk modulus, both at zero pressure and 0 K.", "A line whose frequency is imaginary or zero is given no shift.", "In our tests, two codes' Grüneisen parameters differed by up to 0.15 for lines above 170 cm⁻¹, and mostly by up to 0.4 for those from 90 to 150, and none under 90 was compared. For a line near 90 cm⁻¹ that pressure softens fast, they were −5.9 and −4.4.", "Polar modes are taken at their transverse frequencies.", "The magnetic order lowers the symmetry, and so splits some lines. Their means are given.", "A negative frequency is an imaginary one.", "The remaining notes are on the crystal's structure and ground state.", "A non-collinear magnetic order, of which none was calculated, may be lower.", "r²SCAN can choose the wrong magnetic order, or give one to a crystal that really has none."], "caution": "Some of these results are doubtful; see the notes after them.", "structure": {"cell": {"a": 9.018, "c": 6.652}, "sites": [["Sr", "4a", 0, 0, 0.25], ["Cu", "8h", 0.1146, 0.6146, 0], ["B", "8h", 0.2959, 0.7959, 0], ["O", "8h", 0.4026, 0.9026, 0], ["O", "16k", 0.1461, 0.8276, 0]], "relaxed_in": "r²SCAN", "starting_structure": "a measured one from the Crystallography Open Database"}, "values": {"highest_mode_slope_cm-1_per_GPa": null, "highest_mode_gruneisen_parameter": null, "least_gruneisen_parameter_of_modes_from_50_cm-1": null, "modes": [{"frequency_cm-1": -24, "symmetry": "B1u", "allowed_in": "neither Raman nor infrared", "gruneisen_parameter": null, "slope_cm-1_per_GPa": null, "kinetic_energy_and_motion": "Cu 64%, O 35%"}, {"frequency_cm-1": 76, "symmetry": "Eg", "allowed_in": "Raman", "gruneisen_parameter": null, "slope_cm-1_per_GPa": null, "kinetic_energy_and_motion": "Sr 41%, O 37%, Cu 16%"}, {"frequency_cm-1": 83, "symmetry": "A2u", "allowed_in": "infrared", "gruneisen_parameter": null, "slope_cm-1_per_GPa": null, "kinetic_energy_and_motion": "O 48%, Sr 39%"}, {"frequency_cm-1": 95, "symmetry": "Eg", "allowed_in": "Raman", "gruneisen_parameter": null, "slope_cm-1_per_GPa": null, "kinetic_energy_and_motion": "O 63%, Sr 28%"}, {"frequency_cm-1": 107, "symmetry": "B1u", "allowed_in": "neither Raman nor infrared", "gruneisen_parameter": null, "slope_cm-1_per_GPa": null, "kinetic_energy_and_motion": "O 76%, B 17%; shifts BO₃ groups"}, {"frequency_cm-1": 114, "symmetry": "Eg", "allowed_in": "Raman", "gruneisen_parameter": null, "slope_cm-1_per_GPa": null, "kinetic_energy_and_motion": "Cu 62%, Sr 29%"}, {"frequency_cm-1": 116, "symmetry": "B1g", "allowed_in": "Raman", "gruneisen_parameter": null, "slope_cm-1_per_GPa": null, "kinetic_energy_and_motion": "Cu 56%, O 36%"}, {"frequency_cm-1": 138, "symmetry": "Eu", "allowed_in": "infrared", "gruneisen_parameter": null, "slope_cm-1_per_GPa": null, "kinetic_energy_and_motion": "Sr 70%, Cu 18%"}, {"frequency_cm-1": 142, "symmetry": "A2u", "allowed_in": "infrared", "gruneisen_parameter": null, "slope_cm-1_per_GPa": null, "kinetic_energy_and_motion": "O 52%, Sr 28%, Cu 20%"}, {"frequency_cm-1": 158, "symmetry": "Eg", "allowed_in": "Raman", "gruneisen_parameter": null, "slope_cm-1_per_GPa": null, "kinetic_energy_and_motion": "O 96%; turns BO₃ groups"}, {"frequency_cm-1": 165, "symmetry": "A2g", "allowed_in": "neither Raman nor infrared", "gruneisen_parameter": null, "slope_cm-1_per_GPa": null, "kinetic_energy_and_motion": "Cu 77%, O 17%"}, {"frequency_cm-1": 192, "symmetry": "A1g", "allowed_in": "Raman", "gruneisen_parameter": null, "slope_cm-1_per_GPa": null, "kinetic_energy_and_motion": "Cu 55%, O 37%"}, {"frequency_cm-1": 197, "symmetry": "A2g", "allowed_in": "neither Raman nor infrared", "gruneisen_parameter": null, "slope_cm-1_per_GPa": null, "kinetic_energy_and_motion": "Sr 91%"}, {"frequency_cm-1": 208, "symmetry": "Eu", "allowed_in": "infrared", "gruneisen_parameter": null, "slope_cm-1_per_GPa": null, "kinetic_energy_and_motion": "Cu 77%, O 22%"}, {"frequency_cm-1": 209, "symmetry": "A2u", "allowed_in": "infrared", "gruneisen_parameter": null, "slope_cm-1_per_GPa": null, "kinetic_energy_and_motion": "O 51%, Cu 29%; shifts BO₃ groups"}, {"frequency_cm-1": 228, "symmetry": "Eg", "allowed_in": "Raman", "gruneisen_parameter": null, "slope_cm-1_per_GPa": null, "kinetic_energy_and_motion": "O 73%"}, {"frequency_cm-1": 236, "symmetry": "B2u", "allowed_in": "neither Raman nor infrared", "gruneisen_parameter": null, "slope_cm-1_per_GPa": null, "kinetic_energy_and_motion": "O 100%; turns BO₃ groups"}, {"frequency_cm-1": 258, "symmetry": "B1u", "allowed_in": "neither Raman nor infrared", "gruneisen_parameter": null, "slope_cm-1_per_GPa": null, "kinetic_energy_and_motion": "O 70%, Cu 29%; turns BO₃ groups"}, {"frequency_cm-1": 281, "symmetry": "A1u", "allowed_in": "neither Raman nor infrared", "gruneisen_parameter": null, "slope_cm-1_per_GPa": null, "kinetic_energy_and_motion": "O 100%; turns BO₃ groups"}, {"frequency_cm-1": 295, "symmetry": "A2g", "allowed_in": "neither Raman nor infrared", "gruneisen_parameter": null, "slope_cm-1_per_GPa": null, "kinetic_energy_and_motion": "O 72%, B 25%; shifts BO₃ groups"}, {"frequency_cm-1": 310, "symmetry": "Eu", "allowed_in": "infrared", "gruneisen_parameter": null, "slope_cm-1_per_GPa": null, "kinetic_energy_and_motion": "O 68%, B 23%; shifts BO₃ groups"}, {"frequency_cm-1": 312, "symmetry": "B2g", "allowed_in": "Raman", "gruneisen_parameter": null, "slope_cm-1_per_GPa": null, "kinetic_energy_and_motion": "Cu 79%, O 19%"}, {"frequency_cm-1": 318, "symmetry": "B1g", "allowed_in": "Raman", "gruneisen_parameter": null, "slope_cm-1_per_GPa": null, "kinetic_energy_and_motion": "O 46%, Cu 38%, B 16%"}, {"frequency_cm-1": 377, "symmetry": "B1g", "allowed_in": "Raman", "gruneisen_parameter": null, "slope_cm-1_per_GPa": null, "kinetic_energy_and_motion": "O 95%; turns BO₃ groups"}, {"frequency_cm-1": 420, "symmetry": "Eu", "allowed_in": "infrared", "gruneisen_parameter": null, "slope_cm-1_per_GPa": null, "kinetic_energy_and_motion": "O 60%, Cu 31%; shifts BO₃ groups"}, {"frequency_cm-1": 441, "symmetry": "Eu", "allowed_in": "infrared", "gruneisen_parameter": null, "slope_cm-1_per_GPa": null, "kinetic_energy_and_motion": "O 78%, Cu 21%; turns BO₃ groups"}, {"frequency_cm-1": 442, "symmetry": "B2g", "allowed_in": "Raman", "gruneisen_parameter": null, "slope_cm-1_per_GPa": null, "kinetic_energy_and_motion": "O 66%, Cu 18%, B 16%; shifts BO₃ groups"}, {"frequency_cm-1": 454, "symmetry": "A2g", "allowed_in": "neither Raman nor infrared", "gruneisen_parameter": null, "slope_cm-1_per_GPa": null, "kinetic_energy_and_motion": "O 82%, Cu 18%; turns BO₃ groups"}, {"frequency_cm-1": 477, "symmetry": "A1g", "allowed_in": "Raman", "gruneisen_parameter": null, "slope_cm-1_per_GPa": null, "kinetic_energy_and_motion": "O 50%, Cu 44%; stretches Cu–O"}, {"frequency_cm-1": 609, "symmetry": "A2g", "allowed_in": "neither Raman nor infrared", "gruneisen_parameter": null, "slope_cm-1_per_GPa": null, "kinetic_energy_and_motion": "O 97%; bends BO₃ groups"}, {"frequency_cm-1": 664, "symmetry": "B1g", "allowed_in": "Raman", "gruneisen_parameter": null, "slope_cm-1_per_GPa": null, "kinetic_energy_and_motion": "O 95%; bends BO₃ groups"}, {"frequency_cm-1": 664, "symmetry": "Eu", "allowed_in": "infrared", "gruneisen_parameter": null, "slope_cm-1_per_GPa": null, "kinetic_energy_and_motion": "O 91%; bends BO₃ groups"}, {"frequency_cm-1": 675, "symmetry": "A2u", "allowed_in": "infrared", "gruneisen_parameter": null, "slope_cm-1_per_GPa": null, "kinetic_energy_and_motion": "B 80%, O 20%; bends BO₃ groups"}, {"frequency_cm-1": 676, "symmetry": "B1u", "allowed_in": "neither Raman nor infrared", "gruneisen_parameter": null, "slope_cm-1_per_GPa": null, "kinetic_energy_and_motion": "B 81%, O 19%; bends BO₃ groups"}, {"frequency_cm-1": 677, "symmetry": "Eu", "allowed_in": "infrared", "gruneisen_parameter": null, "slope_cm-1_per_GPa": null, "kinetic_energy_and_motion": "O 91%; bends BO₃ groups"}, {"frequency_cm-1": 689, "symmetry": "B2g", "allowed_in": "Raman", "gruneisen_parameter": null, "slope_cm-1_per_GPa": null, "kinetic_energy_and_motion": "O 89%; bends BO₃ groups"}, {"frequency_cm-1": 694, "symmetry": "A1g", "allowed_in": "Raman", "gruneisen_parameter": null, "slope_cm-1_per_GPa": null, "kinetic_energy_and_motion": "O 86%; bends BO₃ groups"}, {"frequency_cm-1": 707, "symmetry": "Eg", "allowed_in": "Raman", "gruneisen_parameter": null, "slope_cm-1_per_GPa": null, "kinetic_energy_and_motion": "B 78%, O 22%; bends BO₃ groups"}, {"frequency_cm-1": 938, "symmetry": "Eu", "allowed_in": "infrared", "gruneisen_parameter": null, "slope_cm-1_per_GPa": null, "kinetic_energy_and_motion": "O 99%; stretches B–O symmetrically"}, {"frequency_cm-1": 960, "symmetry": "A1g", "allowed_in": "Raman", "gruneisen_parameter": null, "slope_cm-1_per_GPa": null, "kinetic_energy_and_motion": "O 99%; stretches B–O symmetrically"}, {"frequency_cm-1": 960, "symmetry": "B2g", "allowed_in": "Raman", "gruneisen_parameter": null, "slope_cm-1_per_GPa": null, "kinetic_energy_and_motion": "O 97%; stretches B–O symmetrically"}, {"frequency_cm-1": 1200, "symmetry": "B1g", "allowed_in": "Raman", "gruneisen_parameter": null, "slope_cm-1_per_GPa": null, "kinetic_energy_and_motion": "B 72%, O 28%; stretches B–O antisymmetrically"}, {"frequency_cm-1": 1234, "symmetry": "A2g", "allowed_in": "neither Raman nor infrared", "gruneisen_parameter": null, "slope_cm-1_per_GPa": null, "kinetic_energy_and_motion": "B 71%, O 28%; stretches B–O antisymmetrically"}, {"frequency_cm-1": 1238, "symmetry": "Eu", "allowed_in": "infrared", "gruneisen_parameter": null, "slope_cm-1_per_GPa": null, "kinetic_energy_and_motion": "B 73%, O 27%; stretches B–O antisymmetrically"}, {"frequency_cm-1": 1337, "symmetry": "Eu", "allowed_in": "infrared", "gruneisen_parameter": null, "slope_cm-1_per_GPa": null, "kinetic_energy_and_motion": "B 75%, O 25%; stretches B–O antisymmetrically"}, {"frequency_cm-1": 1358, "symmetry": "A1g", "allowed_in": "Raman", "gruneisen_parameter": null, "slope_cm-1_per_GPa": null, "kinetic_energy_and_motion": "B 71%, O 28%; stretches B–O antisymmetrically"}, {"frequency_cm-1": 1388, "symmetry": "B2g", "allowed_in": "Raman", "gruneisen_parameter": null, "slope_cm-1_per_GPa": null, "kinetic_energy_and_motion": "B 72%, O 28%; stretches B–O antisymmetrically"}], "bulk_modulus_GPa": 59, "percent_change_of_axes_for_1_percent_of_volume": {"a": 0.09, "c": 0.81}}, "ground_state": {"method": "r²SCAN", "program": "dft", "energy_above_hull_meV_per_atom": 35, "magnetic_order": "antiferromagnetic"}, "notes_on_the_results": {"notes": ["An imaginary frequency means that in r²SCAN the crystal would distort along that vibration. Moving the atoms along the vibration at 24i cm⁻¹ would lower the space group to I-42m.", "No shift counts as a value, since the structure is unstable as calculated.", "Its harmonic spectrum, by frozen waves, has a mode of 25i cm⁻¹ at Γ, so the crystal may distort at 0 K, and all of this is for the undistorted structure.", "The remaining notes are on the crystal's structure and ground state.", "Without a U, the gap in r²SCAN of a compound with moments on an open d shell can be several times too narrow."]}, "run_times": {"this_property": ["r²SCAN relaxation in a fixed cell, 6 runs (22 atoms, 144 k-points, spin-polarised): from 31 s (2 steps) to 80 s (4 steps) on 16 vCPUs (AMD EPYC), summing to 5.3 min.", "r²SCAN finite-difference Γ-point phonons with their ground state, 3 runs (22 atoms, 72 k-points, spin-polarised): 9.8 to 18 min each on 16 vCPUs (Intel Xeon), summing to 40 min.", "Together these used 12 vCPU-hours."]}}